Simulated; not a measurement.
{"formula": "Al2S3", "space_group": "I4_1/amd", "property": "point defect", "of": {"defect": "interstitial Al"}, "method": {"name": "HSE06 supercell at one k-point, with the atoms held where r²SCAN left them after a search in PBEsol, and corrected for its size", "program": "VASP 6.6.1, with our DFT code for the band gap and the permittivities, and pydefect 0.10.1 for the correction"}, "notes": ["Charges from +3 to +1 were calculated, in a supercell of 80 atoms whose images lie 10.0 Å apart. There, at one mean-value k-point, away from Γ, VASP relaxed ten defect structures with PBEsol, and then, with r²SCAN, the best at each charge that the defect held. A relaxation stops, often at its first step in the second functional, once it is predicted to gain under 4 meV more in the first or 8 meV in the second, and that gain is counted. One that runs out of steps may have up to 50 meV left. The size correction (after Kumagai and Oba) uses a static permittivity of 10.2 to 10.7 by axis.", "Only its likeliest places were calculated, so a lower one may have been missed. Only the nearest neighbours are listed, so longer bonds may be left out.", "The remaining notes are on the crystal's structure and ground state.", "The gap in r²SCAN is typically 20 to 30% too narrow, by our tests."], "caution": "Some of these results are doubtful; see the notes after them.", "structure": {"origin_choice": 2, "cell": {"a": 7.049, "c": 29.966}, "sites": [["Al", "8c", 0, 0, 0], ["Al", "8e", 0, 0.25, 0.2047], ["Al", "16h", 0, 0.0204, 0.6683], ["S", "16h", 0, 0.0072, 0.7496], ["S", "16h", 0, 0.013, 0.078], ["S", "16h", 0, 0.0192, 0.4131]], "relaxed_in": "r²SCAN", "starting_structure": "a calculated one from the Materials Project"}, "values": {"host_band_gap_eV": 2.59, "stable_charges": null, "transition_levels": [{"charges": "+3/+1", "above_valence_band_eV": 1.96, "below_conduction_band_eV": 0.63}, {"charges": "+1/0", "above_valence_band_eV": null, "below_conduction_band_eV": null}]}, "ground_state": {"method": "r²SCAN", "program": "our DFT code", "energy_above_hull_meV_per_atom": 0, "magnetic_order": "none"}, "notes_on_the_results": {"notes": ["VASP then ran HSE06 on three of the defect's structures and on the perfect cell, with the atoms held. Those are the states that were stable in r²SCAN or might become so, and the hybrid hasn't tested any other charge. The valence-band top is the perfect cell's highest level, moved by r²SCAN's step from its k-point to the true top, and the gap of 2.6 eV is HSE06's by our DFT code.", "The study in r²SCAN has these doubts. No charge more negative than +1 was calculated. The defect may rearrange again to take more carriers, so which of those are stable isn't known. The hybrid ran only on its structures, so a level beside a charge of 0 isn't settled here either.", "As the Fermi level rises through the gap, the defect's charge seems to go from +3 to +1, then 0. (+3/+1) lies 1.96 eV above the valence-band top and 0.63 eV below the conduction-band bottom. It takes more than one electron at once (negative U), and there the charge +2 lies 0.56 eV higher. (+1/0) is shallow: no supercell had that charge, and a hydrogen-like model with a calculated band mass of 0.39 free-electron masses binds it by roughly 0.048 eV. No negative state was found to be stable in the gap.", "Counting from the valence-band top, the study from r²SCAN's energies, in the same gap, has (+3/+1) at 2.04 eV; (+1/0) shallow, about 0.048 eV from the conduction-band bottom by a hydrogen-like model. Not all of that study's levels are settled.", "At a charge of +3, it has 4 S at 2.27 Å. At a charge of +1, it has 3 S at 2.28 Å and 1 Al at 2.59 Å.", "No run was made at a charge of 0, so a deeper state there isn't ruled out. No run was made at a negative charge, since the search stops where PBEsol shows no level of the defect's own for more electrons, so such a state isn't ruled out.", "HSE06 often makes so wide a gap too narrow, by a few tenths of an eV or, in the widest, by over 2 eV, so levels may lie further from one edge or both than is given, and one just inside the true gap may be missed."], "on_the_method": {"known_error": "This sort of defect wasn't checked systematically, but donors' levels deeper than 0.1 eV were 0.3 eV from measured ones on average, and anion vacancies' 0.5 eV."}}, "run_times": {"this_property": ["Our DFT code, r²SCAN single point (40 atoms, 25 k-points): 17 s on 4 vCPUs (AMD EPYC).", "Our DFT code, HSE06 single point with band energies (40 atoms, 25 k-points, bands at 1 k-point): 2.5 min on 32 vCPUs (AMD EPYC).", "Our DFT code, r²SCAN single point with band energies (40 atoms, 25 k-points, bands at 4 k-points): 9 s on 16 vCPUs (AMD EPYC).", "Our DFT code, r²SCAN DFPT Γ-point phonons, permittivity and Born charges with their ground state (40 atoms, 25 k-points, further k-points of its own for the field's response): 2.0 min on 16 vCPUs (AMD EPYC).", "pydefect, finite-size charge corrections, 16 runs: 2 to 4 s each on 4 vCPUs, summing to 38 s.", "Its runs, timed or not, include those on the perfect crystal, and the semilocal search for the defect's structures."]}}